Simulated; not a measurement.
{"formula": "LuTaO4", "space_group": "C2/c", "property": "Seebeck coefficient against doping and temperature", "of": {"carriers": "electrons"}, "method": {"name": "Boltzmann equation at a constant relaxation time, on r²SCAN's bands with spin–orbit coupling", "program": "The DFT code and BoltzTraP2 26.3.1"}, "notes": ["BoltzTraP2 interpolated the bands from 272 k-points that symmetry leaves distinct, and misses further points near the edges by about 1 meV.", "Each mass is that of one parabolic band with as many electrons and the same conductivity or Seebeck coefficient.", "The values without an axis are for grains of all orientations side by side. In so low a symmetry the axes are the conductivity's principal ones, which are found anew at each doping and temperature.", "While one sign of carrier conducts, the coefficient depends on how the relaxation time changes with energy, and not on its length. The second set of values has scattering in proportion to the density of states, which in doped crystals missed measurements by more, nearly always falling short, and sometimes had the wrong sign.", "Doping only moves the Fermi level in the static crystal's bands, which is crude at 10²¹ per cm³. Phonon drag and polarons are left out, and whether the crystal can be so doped or so heated isn't calculated.", "The remaining notes are on the crystal's structure and ground state.", "In a wide-gap oxide of Ti, V, Nb, Ta, Mo or W, the gap in r²SCAN is typically 0 to 15% below the measured edge of absorption, by our tests."], "caution": "Some of these results are doubtful; see the notes after them.", "structure": {"cell": {"a": 6.918, "b": 10.831, "c": 5.025, "beta": 131.04}, "sites": [["Lu", "4e", 0, 0.1314, 0.25], ["Ta", "4e", 0, 0.6033, 0.25], ["O", "8f", 0.1612, 0.2887, 0.6608], ["O", "8f", 0.246, 0.4684, 0.2173]], "relaxed_in": "r²SCAN", "starting_structure": "a calculated one from the Materials Project"}, "values": {"net_doping_per_cm3": [1e+18, 1e+19, 1e+20, 1e+21], "seebeck_coefficient_microvolt_per_K": {"300 K": [-661, -463, -268, -100], "600 K": [-749, -551, -354, -167], "900 K": [-797, -598, -400, -207]}, "seebeck_coefficient_with_scattering_by_density_of_states_microvolt_per_K": {"300 K": [-602, -404, -212, -48], "600 K": [-688, -489, -292, -105], "900 K": [-739, -541, -343, -150]}, "seebeck_coefficient_by_axis_microvolt_per_K": {"best conducting": {"300 K": [-662, -463, -268, -99], "600 K": [-752, -554, -357, -172], "900 K": [-803, -604, -407, -214]}, "second": {"300 K": [-663, -465, -270, -105], "600 K": [-754, -556, -359, -171], "900 K": [-801, -603, -405, -211]}, "third": {"300 K": [-659, -461, -266, -98], "600 K": [-739, -540, -343, -152], "900 K": [-779, -580, -382, -186]}}, "conductivity_over_relaxation_time_1e18_per_ohm_m_s": {"300 K": [0.016, 0.16, 1.5, 13], "600 K": [0.012, 0.12, 1.2, 10], "900 K": [0.0086, 0.086, 0.85, 7.7]}, "conductivity_over_relaxation_time_by_axis_1e18_per_ohm_m_s": {"best conducting": {"300 K": [0.022, 0.22, 2.1, 18], "600 K": [0.016, 0.16, 1.6, 14], "900 K": [0.012, 0.12, 1.2, 11]}, "second": {"300 K": [0.013, 0.13, 1.3, 11], "600 K": [0.01, 0.1, 1.0, 9.0], "900 K": [0.0077, 0.077, 0.76, 6.9]}, "third": {"300 K": [0.012, 0.12, 1.2, 10], "600 K": [0.0087, 0.087, 0.86, 7.3], "900 K": [0.0059, 0.059, 0.59, 5.1]}}, "fermi_level_above_the_conduction_band_bottom_eV": {"300 K": [-0.13, -0.07, -0.01, 0.08], "600 K": [-0.33, -0.21, -0.09, 0.05], "900 K": [-0.56, -0.38, -0.2, -0.01]}, "conductivity_mass_in_electron_masses": {"300 K": [1.8, 1.8, 1.8, 2.1], "600 K": [2.4, 2.4, 2.4, 2.8], "900 K": [3.3, 3.3, 3.3, 3.7]}, "seebeck_mass_in_electron_masses": {"300 K": [3.7, 3.7, 3.7, 3.6], "600 K": [3.6, 3.6, 3.6, 3.6], "900 K": [3.5, 3.5, 3.5, 3.4]}, "highest_power_factor_over_relaxation_time_1e10_W_per_m_K2_s": {"300 K": 15, "600 K": 28, "900 K": 33}, "doping_at_that_power_factor_per_cm3": {"300 K": 4e+20, "600 K": 9e+20, "900 K": 1e+21}, "seebeck_coefficient_at_that_power_factor_microvolt_per_K": {"300 K": -154, "600 K": -173, "900 K": -207}, "gap_of_these_bands_eV": 4.58}, "ground_state": {"method": "r²SCAN", "program": "dft", "energy_above_hull_meV_per_atom": 0, "magnetic_order": "none"}, "notes_on_the_results": {"notes": ["The bands have a gap of 4.58 eV, against a gap of 4.62 eV without spin–orbit coupling.", "Within 0.3 eV of their bottom, the conduction bands have minima at the zone-boundary point k = (0, 1, 0) (one valley) and at a point near k = (0.08, 0.01, 0.37) (2 valleys). Here k is in the reciprocal axes of the conventional cell. Valleys with a barrier of under 15 meV between them count as one.", "The highest power factor is sought among the dopings of 10¹⁷ to 10²¹ per cm³ that give the coefficient the carriers' own sign, and leave the Fermi level within 0.5 eV of the gap. At 900 K it is still rising at one of those limits."], "on_the_method": {"known_error": "In our only tests with gaps over 1 eV in r²SCAN, on three oxides and TiCoSb, whose gaps reach 2.2 eV, it fell short of all 14 measured coefficients, typically by a third."}}, "run_times": {"this_property": ["r²SCAN+SOC single point with band energies, 3 runs (12 atoms, 75 k-points): from 16 s (bands at 33 k-points) to 26 s (bands at 191 k-points) on 16 vCPUs (AMD EPYC), summing to 59 s.", "BoltzTraP2, band interpolation and Boltzmann transport (12 atoms, 17 bands, 272 irreducible k-points): 12 s on 4 vCPUs (AMD EPYC).", "BoltzTraP2, band interpolation and search for valleys (12 atoms, 17 bands, 272 irreducible k-points): 4 s on 4 vCPUs (AMD EPYC).", "Together these used 17 vCPU-minutes."]}}